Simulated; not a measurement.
{"formula": "CsSr(CO3)2", "space_group": "C2/c", "property": "plasma frequency and Fermi velocity", "method": {"name": "r²SCAN", "program": "The DFT code and BoltzTraP2 26.3.1", "known_error": "In our tests on 28 metals, its plasma frequencies missed the measured ones by 13% in the median and were mostly too high, most of all in the magnets Fe and FeSn, at 1.7 and 2.6 times the measured."}, "notes": ["BoltzTraP2 interpolated the bands from 534 irreducible k-points. The sums over the Fermi surface are at 300 K, without spin–orbit coupling. The plasma frequency is Drude's, unscreened. All electrons are taken to have one mean free path λ, which isn't calculated. Correlations that make electrons heavier are left out.", "These are the figures of the magnetic order that is given, and can change much with that order.", "The remaining notes are on the crystal's structure and ground state.", "r²SCAN can give a metal moments that are too large, or that the real one lacks, and can choose the wrong order."], "caution": "The crystal's structure or ground state is in some doubt; see the notes after the results.", "values": {"plasma_frequency_eV": 0.58, "rms_fermi_velocity_1e5_m_per_s": 0.7, "resistivity_times_mean_free_path_1e-16_ohm_m2": 110, "lowest_plasma_frequency_eV": 0.36, "highest_plasma_frequency_eV": 0.71, "resistivity_times_mean_free_path_along_best_axis_1e-16_ohm_m2": 75.8, "resistivity_times_mean_free_path_along_worst_axis_1e-16_ohm_m2": 241, "spin_polarisation_of_current_percent": -100}, "structure": {"cell": {"a": 9.364, "b": 10.197, "c": 7.61, "beta": 112.64}, "sites": [["Cs", "4e", 0, 0.1195, 0.25], ["Sr", "4e", 0, 0.6088, 0.25], ["C", "8f", 0.2264, 0.3822, 0.2486], ["O", "8f", 0.0946, 0.3809, 0.1077], ["O", "8f", 0.1793, 0.2124, 0.7256], ["O", "8f", 0.2413, 0.0207, 0.637]], "relaxed_in": "r²SCAN", "starting_structure": "a calculated one from the Alexandria database"}, "ground_state": {"method": "r²SCAN", "program": "dft", "energy_above_hull_meV_per_atom": 70, "magnetic_order": "ferromagnetic", "kind_of_order_is_decided_in_this_method": false}, "notes_on_the_results": {"notes": ["The plasma frequency is 0.71 eV along b, 0.63 at 13° from the normal to the bc plane and 0.36 at 13° from c, with a root mean square of 0.58.", "The resistivity times λ is 75.8 × 10⁻¹⁶ Ω m² along b, 101 at 9° from the normal to the bc plane and 241 at 9° from c, with a harmonic mean of 110.", "The mean plasma frequency is 0.00 eV for the majority spin and 0.58 eV for the minority spin, which add in squares. In these sums the two spins have 0.00 and 0.45 states per eV and atom. With one relaxation time, the current's spin polarisation is 100%, in favour of the minority spin.", "The remaining notes are on the crystal's structure and ground state.", "The magnetic order is undecided, since a rougher run with opposed spins, which are slight within the atomic spheres, ended near or below parallel spins and wasn't followed up.", "The crystal's carriers and moments are those of holes in its anions' p bands. A functional without exact exchange spreads such holes too far, and so can a hybrid on the same symmetric structure. A real crystal would probably trap them, on single anions or in bonds between two, and not be a magnetic metal."]}, "run_times": {"this_property": ["r²SCAN single point with band energies, 5 runs (20 atoms, 294 k-points, spin-polarised): from 57 s (bands at 72 k-points) to 1.8 min (bands at 320 k-points) on 16 vCPUs (Intel Xeon), summing to 6.5 min.", "BoltzTraP2, band interpolation and Boltzmann transport, 3 runs (20 atoms, 4 bands): from 2 s (534 irreducible k-points) to 3 s (196 irreducible k-points) on 4 vCPUs (AMD EPYC), summing to 8 s.", "Together these used 1.7 vCPU-hours."]}}